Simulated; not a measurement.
{"formula": "Cs2ZnGe3Te8", "space_group": "P2_12_12_1", "property": "a calculation that gave no result", "of": "relaxed structure and ground state", "method": {"name": "r²SCAN-L", "program": "VASP 6.6.1", "in_general": "The crystal is relaxed with density functional theory in VASP, a plane-wave PAW code, using r²SCAN-L, a meta-GGA functional that takes the density's Laplacian in place of the orbitals' kinetic energy, with spin. DFT starts from a learned potential's guess (PET-MAD or PET-OMat) where that lies near the starting structure, and from the starting structure too where the guess goes far. A few collinear magnetic orders are tried wherever a moment survives, and the relaxation keeps the starting symmetry unless such an order lowers it. All this is at 0 K, for perfectly ordered crystals, without zero-point energy, spin–orbit coupling, a Hubbard U or long-range dispersion forces. VASP gives the energies, forces and stresses, and our own optimiser moves the atoms and the cell, with the stress corrected for the finite cutoff. With moments it converges badly in VASP at these settings. In our tests on 16 small magnets a tenth of its runs failed, and only four crystals had a result after four or more hours on 16 CPUs. Four elements that it doesn't take here converged in it to energies that seem too low by over 0.1 eV per atom, and a compound could do the same."}, "notes": ["Its times may leave out other runs that it had begun."], "structure": {"relaxed_in": null, "starting_structure": "a measured one from the Crystallography Open Database", "before_relaxation": {"space_group": "P2_12_12_1", "cell": {"a": 8.134, "b": 13.114, "c": 18.826}, "sites": [["Cs", "4a", 0.2474, 0.1158, 0.4498], ["Cs", "4a", 0.2467, 0.8198, 0.3487], ["Zn", "4a", 0.0118, 0.0002, 0.1543], ["Ge", "4a", 0.004, 0.5141, 0.847], ["Ge", "4a", 0.2366, 0.57, 0.517], ["Ge", "4a", 0.2428, 0.5558, 0.1761], ["Te", "4a", 0.0087, 0.8841, 0.5472], ["Te", "4a", 0.0134, 0.8905, 0.7621], ["Te", "4a", 0.0201, 0.1203, 0.268], ["Te", "4a", 0.0296, 0.1245, 0.0426], ["Te", "4a", 0.2394, 0.3754, 0.5457], ["Te", "4a", 0.2402, 0.3736, 0.3427], ["Te", "4a", 0.2434, 0.1342, 0.6518], ["Te", "4a", 0.2457, 0.3614, 0.1473]]}}, "notes_on_the_results": {"notes": ["It was stopped before it finished."]}, "run_times": {"this_calculation": ["The learned potential PET-MAD, first guess at the structure, which DFT may not use (56 atoms): 23 s on 4 vCPUs (AMD EPYC).", "VASP, r²SCAN-L single point (56 atoms, 4 k-points, spin-polarised, light settings): 3.1 h on 16 vCPUs (Intel Xeon).", "The learned potential PET-OMat, finite-difference Hessian to precondition DFT's relaxation (56 atoms): 24 s on 4 vCPUs (AMD EPYC).", "VASP, r²SCAN-L relaxation, unfinished (56 atoms, 6 k-points): 5.0 h on 32 vCPUs (AMD EPYC).", "Together these used 209 vCPU-hours."]}}